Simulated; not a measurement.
{"formula": "K4Sm3TbTe8", "space_group": "R-3m", "property": "refractive index and optical absorption", "method": {"name": "r²SCAN+rVV10 by independent particles, moved to HSE06's gap, without excitons, local fields, phonons or spin–orbit coupling", "program": "our DFT code", "known_error": "We have no test with 4f electrons held in the core, and in our tests on 54 other crystals with direct gaps over 1.2 eV, it missed the refractive index measured below the gap by 3% on average."}, "notes": ["If p, d or f levels of Te form a band edge, spin–orbit coupling mixes them, which can brighten a weak or forbidden transition, though not one that parity forbids, and can shrink the spread between polarisations. The 4f electrons of Sm and Tb are held in the core, so every transition from or to them is missing, and the real crystal can absorb light below these onsets.", "The onsets share the error of HSE06's gap. In our tests on six semiconductors with 4f electrons in the core, HSE06's gap was narrower than the measured one, mostly an edge of absorption, by 0.35 eV on average and by up to 0.6.", "The remaining notes are on the crystal's structure and ground state.", "Sm and Tb are calculated as trivalent, with their 4f electrons held in the core, so those moments and levels are left out. Their PAW files are pslibrary's, regenerated with an added f projector that was set by agreement with VASP.", "Sm's empty 4f level may really lie below the conduction band, and narrow the gap.", "The gap in r²SCAN+rVV10 is typically 20 to 30% too narrow, by our tests.", "With spin–orbit coupling a gap in r²SCAN+rVV10 is usually too narrow, so it needn't be nearer the real one than the gap without.", "The ground state's values with spin–orbit coupling are our DFT code's without it, plus the changes that VASP finds in r²SCAN, since our DFT code can't add it with our PAW files that hold 4f electrons in the core."], "caution": "Some of these results are doubtful; see the notes after them.", "structure": {"cell": {"a": 9.03, "c": 24.32}, "sites": [["K", "3a", 0, 0, 0], ["K", "9e", 0.5, 0, 0], ["Sm", "9d", 0.5, 0, 0.5], ["Tb", "3b", 0, 0, 0.5], ["Te", "6c", 0, 0, 0.2387], ["Te", "18h", 0.165, 0.835, 0.5715]], "relaxed_in": "r²SCAN+rVV10", "starting_structure": "a calculated one from the Alexandria database"}, "values": {"refractive_index_at_long_wavelengths": 2.52, "electronic_permittivity": 6.34, "refractive_index_at_589_nm": 2.86, "refractive_index_at_589_nm_by_polarisation": {"across c": 2.97, "along c": 2.62}, "birefringence_at_long_wavelengths": 0.185, "birefringence_at_589_nm": 0.35, "abbe_number": null, "onset_of_direct_absorption_at_1_per_μm_eV": 2.7, "onset_above_band_gap_eV": 0.84, "onset_of_direct_absorption_at_10_per_μm_eV": 2.81, "direct_absorption_at_589_nm_per_μm": 0.017, "efficiency_of_an_ideal_solar_cell_0.5_μm_thick_by_direct_absorption_percent": 6.3}, "ground_state": {"method": "r²SCAN+rVV10", "program": "our DFT code", "energy_above_hull_meV_per_atom": 1, "magnetic_order_without_4f_moments": "none"}, "notes_on_the_results": {"notes": ["Every transition is moved up by 0.36 eV, which makes the least direct gap 1.86 eV, as in HSE06. That is also its band gap. The calculated cell is nearly 4 copies of a smaller one, whose bands it folds together, so the least direct gap here may be an indirect gap of that smaller cell.", "The transition across r²SCAN+rVV10's least direct gap, at Γ in this cell's folded zone, is forbidden or nearly so: its Kane energy 2|p|²/m is under 0.01 eV. The first transition at that point whose mean Kane energy is 1 eV or more lies 0.87 eV higher.", "Direct absorption that is under 1 per μm, but can still matter in a thick piece, begins at the least direct gap of 1.86 eV.", "Some polarisation reaches 1 per μm at 2.70 eV, and at 2.81 eV all of them do, a spread of 0.12 eV. By axis, it is first reached at 2.70 eV across c and 2.81 eV along c.", "Up to 9 eV, the mean ε₂, smoothed by 0.1 eV, has peaks of 12 at 3.1 eV and 9.4 at 5.3 eV.", "Light of 589 nm lies above the direct gap, so the index there is the real part of a complex one, which we haven't tested and which can change fast with the wavelength. The mean index rises by 0.4737 from 656 to 486 nm, for an Abbe number of 3.9, which doesn't count, since the crystal absorbs at or near those wavelengths.", "Sunlight (AM1.5G) offers 18.1 mA/cm² above the band gap of 1.86 eV, of which a film 500 nm thick on a mirror, with no reflection at its front, absorbs 4.5. With only the radiative loss of a perfect absorber with that gap, a film's efficiency would be 6.3%.", "Spin–orbit coupling, which is left out, narrows the band gap by an estimated 0.30 eV, and may move the onsets by as much. The absorption at 589 nm could then be much stronger. A solar cell's efficiency could be far from this one.", "The remaining notes are on the crystal's structure and ground state.", "The ground state's band edges weren't searched for again with spin–orbit coupling, so its gap with that may be too wide."]}, "run_times": {"this_property": ["Our DFT code, HSE06 single point with band energies (16 atoms, 3×3×3 k-mesh, bands at 2 k-points): 2.9 min on 16 vCPUs (Intel Xeon).", "Our DFT code, r²SCAN+rVV10 single point with independent-particle optics (16 atoms, 3×3×3 k-mesh, 221 bands, k·p interpolation between the k-points): 3.5 min on 4 vCPUs (Intel Xeon).", "Our DFT code, r²SCAN+rVV10 single point with independent-particle optics (16 atoms, 3×3×3 k-mesh, 1 k-point for the optics, 48 empty bands): 62 s on 4 vCPUs (Intel Xeon).", "Together these used 64 vCPU-minutes."]}}